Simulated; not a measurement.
{"formula": "Ba2InAl7", "space_group": "P-4m2", "property": "plasma frequency and Fermi velocity", "method": {"name": "r²SCAN", "program": "Our DFT code and BoltzTraP2 26.3.1", "known_error": "In our tests on 28 metals, its plasma frequencies missed the measured ones by 13% in the median and were mostly too high, most of all in the magnets Fe and FeSn, at 1.7 and 2.6 times the measured."}, "notes": ["The sums over the Fermi surface are at 300 K, without spin–orbit coupling. The plasma frequency is Drude's, unscreened. All electrons are taken to have one mean free path λ, which isn't calculated. Correlations that make electrons heavier are left out."], "caution": "Some of these results are doubtful; see the notes after them.", "structure": {"cell": {"a": 4.636, "c": 11.36}, "sites": [["Ba", "2g", 0, 0.5, 0.254], ["In", "1a", 0, 0, 0], ["Al", "1b", 0.5, 0.5, 0], ["Al", "1c", 0.5, 0.5, 0.5], ["Al", "1d", 0, 0, 0.5], ["Al", "2g", 0, 0.5, 0.6278], ["Al", "2g", 0, 0.5, 0.8636]], "relaxed_in": "r²SCAN", "starting_structure": "a calculated one from the Alexandria database"}, "values": {"plasma_frequency_eV": 3.71, "rms_fermi_velocity_1e5_m_per_s": 7.68, "resistivity_times_mean_free_path_1e-16_ohm_m2": 29.4, "lowest_plasma_frequency_eV": 1.86, "highest_plasma_frequency_eV": 4.35, "resistivity_times_mean_free_path_along_best_axis_1e-16_ohm_m2": 22.0, "resistivity_times_mean_free_path_along_worst_axis_1e-16_ohm_m2": 90.0}, "ground_state": {"method": "r²SCAN", "program": "our DFT code", "energy_above_hull_meV_per_atom": 11, "magnetic_order": "none"}, "repeats": [{"of": "a sum over the Fermi surface", "report": ["Fermi surface at 300 K, on the structure that our DFT code relaxed, by BoltzTraP2 on VASP's bands in r²SCAN without spin–orbit coupling.", "The plasma frequency is 4.35 eV in the ab plane and 1.86 along c, with a root mean square of 3.71. The root-mean-square velocity is 7.68 × 10⁵ m/s. On its own k-mesh and at 300 K, this sum has 0.22 states per eV and atom at the Fermi level.", "With one mean free path for all electrons, the resistivity times that path is 22.0 × 10⁻¹⁶ Ω m² in the ab plane and 90.0 along c, with a harmonic mean of 29.4.", "Each run chooses its own uniform k-mesh, which here has 140,800 points, so part of any difference from another run may be the mesh's."], "run_times": {"this_calculation": ["BoltzTraP2, band interpolation and Boltzmann transport, 5 runs (10 atoms, 5 bands): from 3 s (40 irreducible k-points) to 16 s (1,350 irreducible k-points) on 4 vCPUs, summing to 34 s.", "BoltzTraP2, band interpolation and Boltzmann transport, 2 runs (10 atoms, 5 bands): 74 s (3,570 irreducible k-points) and 8.3 min (9,912 irreducible k-points) on 32 vCPUs."]}}], "notes_on_the_results": {"notes": ["The plasma frequency is 4.35 eV in the ab plane and 1.86 along c, with a root mean square of 3.71. On their own k-mesh, these sums have 0.22 states per eV and atom at the Fermi level.", "The resistivity times λ is 22.0 × 10⁻¹⁶ Ω m² in the ab plane and 90.0 along c, with a harmonic mean of 29.4.", "A check of the slopes at some points suggests that the interpolation makes the plasma frequency about 6% too low."]}, "run_times": {"this_property": ["Our DFT code, r²SCAN single point with band energies (10 atoms, 196 k-points, bands at 40 k-points): 14 s on 4 vCPUs (AMD EPYC).", "Our DFT code, r²SCAN single point with band energies, 16 runs (10 atoms, 196 k-points): from 7 s (bands at 92 k-points) to 64 s (bands at 2,478 k-points) on 16 vCPUs (AMD EPYC), summing to 7.6 min.", "BoltzTraP2, band interpolation and Boltzmann transport, 5 runs (10 atoms, 5 bands): from 4 s (40 irreducible k-points) to 13 s (1,350 irreducible k-points) on 4 vCPUs (Intel Xeon), summing to 31 s.", "BoltzTraP2, band interpolation and Boltzmann transport, 2 runs (10 atoms, 5 bands): 58 s (3,570 irreducible k-points) and 8.2 min (9,912 irreducible k-points) on 32 vCPUs (Intel Xeon).", "Together these used 7.0 vCPU-hours."]}}